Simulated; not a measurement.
{"material": "NiGa on InGaAs₂(001)", "family": "semiconductors under one contact", "design": {"semiconductor": "InGaAs2", "face": "(001)", "contact": "NiGa"}, "name": "NiGa on InGaAs₂(001)", "semiconductor": "InGaAs2", "semiconductor_face": "(001)", "contact": "NiGa", "contact_structure": "CsCl type", "contact_space_group": "Pm-3m", "spin": "none, so any magnetic order is left out", "terminating_element": null, "segregated_element": null, "method": "Periodic cells of alternating semiconductor and contact, each with two interfaces and its own orientation of the contact, which takes the strain. The learned potential PET-MAD chose each cell's endings and arrangement. Our DFT code then relaxed all but the semiconductor's middle in r²SCAN (PAW, 480 eV). A barrier joins r²SCAN's Fermi level to the bulk's HSE06 band edges through the electrostatic potential in that middle, with spin–orbit coupling in the valence edge. It and the interface energy are means of the cell's two interfaces. The interface energy is against the bulk semiconductor and the strained contact, whose strain energy is the learned potential's, at the chemical potentials given, which are in the middle of any range that is left free, and against the pure element for any added atoms. That with no reservoir has each cell at the potentials that favour it least, of those that the two crystals allow with the difference between the two mixed elements held as given. A relaxation has settled once its forces are under 0.12 eV/Å and the next step promises under 0.03 eV, or once they are under 0.35 eV/Å and two steps have gained under 0.03 eV.", "check_against_measurements": {"summary": "The calculated electron barriers were compared with 84 published values, for cleanly laid metals and a few silicides on 16 semiconductors, and their difference between two semiconductors under one contact was 0.42 eV off (root mean square), or 0.38 eV without two partly finished cases. Diamond, SiC, GaN and ZnO were then set aside, as their barriers had been 0.6 to 1.2 eV off in separate checks of changing the contact, and on the other eleven it was 0.30 eV off, against 0.58 eV for predicting none, with barriers that were 0.16 eV too low on average, and nearly 0.4 eV on ZnS, ZnTe and CdTe. The difference between two contacts on one III–V crystal was worse than predicting none, and so was that between two nitrides or other such compounds on Si or Ge. On Ge, counting a later comparison, six of the seven contacts that were calculated under 0.35 eV measure 0.49 to 0.60. The ordered alloys, InAs, GaSb, AlSb, AlP, BP, BAs, BeTe, CdSe, the polar faces of CdS, compound contacts on any of these but Si and Ge, hole barriers, interface energies and the effect of changing the face are unchecked.", "properties": {"electron barrier": {"bar": "missed, with an error in a change of 0.42 eV, against a bar of 0.40 and 1.50 for predicting no change, once two partly finished cases are counted", "least_change_taken_as_resolved": "0.45 eV"}}, "failed": {"a barrier's change between two contacts on one III–V crystal": "an error in a change of 0.22 eV, against a bar of 0.40 and 0.17 for predicting no change", "a barrier's change between two nitrides or other such compounds on Si or Ge": "an error in a change of 0.36 eV, against a bar of 0.40 and 0.26 for predicting no change"}}, "notes": ["arsenic's chemical potential is against its layers as r²SCAN relaxed them, which lie much further apart than in grey arsenic", "every interface is clean and at 0 K; the search lets the outer 3 to 4 Å of each crystal mix, which for a reactive metal can take up most or all of the contact, as that may be only 11 Å thick", "the search is short and can miss the lowest arrangement, and the barriers have no image lowering or band bending", "the k-mesh is shifted to leave out the zone's centre, so states at a band's very edge aren't sampled; a negative barrier means that the Fermi level lies in the band, and its size is rough", "VASP supplied the band edges' small steps from the k-mesh to the true extrema, and the spin–orbit shift", "the two mixed elements' chemical potentials differ as the energies of formation of InAs and GaAs do, or as nearly as the contact allows", "InGaAs₂ is an ordered crystal, which stands for the alloy with equal parts"], "caution": "Some of these results are doubtful; see the notes after them.", "electron_barrier_eV": 0.08, "hole_barrier_eV": 0.44, "hse06_band_gap_eV": 0.52, "interface_energy_J_per_m2": 0.88, "interface_energy_with_no_reservoir_J_per_m2": 1.07, "values_are": "means over the cells", "cells_without_a_result": 0, "barrier_standard_error_eV": 0.08, "barrier_standard_error_is": "from these cells' scatter", "chemical_potentials_against_the_elements_eV": {"In": -0.3, "Ga": -0.42, "As": -0.43, "Ni": -0.3}, "cells": [{"contact_face": "(110)", "contact_strains_percent": [2.1, -3.8], "area_angstrom2": 69.0, "formula": "As32Ga58In20Ni42", "electron_barrier_eV": 0.03, "hole_barrier_eV": 0.49, "interface_energy_J_per_m2": 0.7, "k_mesh": [4, 4, 1], "largest_force_eV_per_angstrom": 0.056, "relaxation_settled": true, "thickest_mixed_layer_angstrom": 0.0, "contact_atoms": 84, "contact_atoms_over_3.6_angstrom_from_the_semiconductors": 62, "structure_from_the_learned_potential": {"lattice_angstrom": [[8.308, 0.0, 0.0], [0.0, 8.308, 0.0], [4.151, -3.475, 40.81]], "species": ["Ga", "Ga", "Ga", "Ga", "Ga", "Ga", "Ni", "Ni", "Ni", "Ni", "Ni", "Ni", "Ni", "Ni", "Ni", "Ni", "Ga", "Ga", "Ga", "Ga", "Ni", "Ni", "Ga", "Ga", "In", "In", "In", "In", "As", "As", "As", "As", "Ga", "Ga", "Ga", "Ga", "As", "As", "As", "As", "In", "In", "In", "In", "As", "As", "As", "As", "Ga", "Ga", "Ga", "Ga", "As", "As", "As", "As", "In", "In", "In", "In", "As", "As", "As", "As", "Ga", "Ga", "Ga", "Ga", "As", "As", "As", "As", "In", "In", "In", "In", "As", "As", "As", "As", "Ga", "Ga", "Ga", "Ga", "As", "As", "As", "As", "In", "In", "In", "In", "Ga", "Ga", "Ga", "Ga", "Ga", "Ga", "Ni", "Ni", "Ni", "Ni", "Ni", "Ni", "Ni", "Ni", "Ni", "Ni", "Ni", "Ni", "Ga", "Ga", "Ga", "Ga", "Ga", "Ga", "Ni", "Ga", "Ni", "Ga", "Ni", "Ga", "Ni", "Ga", "Ni", "Ga", "Ni", "Ga", "Ni", "Ga", "Ni", "Ga", "Ni", "Ga", "Ni", "Ga", "Ni", "Ga", "Ni", "Ga", "Ni", "Ga", "Ni", "Ga", "Ni", "Ga", "Ni", "Ga", "Ni", "Ga", "Ni", "Ga"], "cartesian_positions_angstrom": [[6.235, 8.317, -14.661], [2.081, 8.317, -14.661], [2.081, 5.525, -14.616], [6.235, 5.525, -14.616], [6.236, 2.802, -14.614], [2.081, 2.802, -14.614], [0.002, 6.926, -14.657], [4.156, 6.926, -14.657], [4.157, 1.4, -14.656], [0.003, 1.4, -14.656], [0.004, 4.164, -14.692], [4.158, 4.164, -14.692], [6.24, 6.954, -12.637], [2.086, 6.954, -12.637], [6.24, 1.372, -12.636], [2.086, 1.372, -12.636], [8.316, 5.555, -12.57], [4.162, 5.555, -12.57], [8.316, 2.776, -12.57], [4.162, 2.776, -12.57], [2.083, 4.165, -12.329], [6.237, 4.165, -12.329], [4.163, 8.319, -12.403], [8.317, 8.319, -12.403], [6.232, 2.426, -10.276], [2.082, 5.901, -10.276], [2.078, 2.426, -10.276], [6.236, 5.901, -10.276], [4.156, 2.117, -8.672], [8.313, 6.2, -8.67], [4.159, 6.2, -8.669], [8.31, 2.117, -8.672], [0.003, 0.005, -7.322], [8.312, 4.158, -7.253], [4.157, 0.005, -7.321], [4.158, 4.158, -7.253], [6.235, 8.308, -5.95], [6.235, 4.154, -5.907], [2.08, 0.0, -5.95], [2.081, 4.154, -5.907], [6.231, 6.231, -4.323], [6.231, 2.077, -4.323], [2.077, 6.231, -4.323], [2.077, 2.077, -4.323], [0.0, 6.231, -2.726], [8.308, 2.077, -2.726], [4.154, 6.231, -2.726], [4.154, 2.077, -2.726], [0.0, 0.0, -1.363], [8.308, 4.154, -1.363], [4.154, 0.0, -1.363], [4.154, 4.154, -1.363], [6.231, 8.308, 0.0], [6.231, 4.154, 0.0], [2.077, 0.0, 0.0], [2.077, 4.154, 0.0], [6.231, 6.231, 1.597], [6.231, 2.077, 1.597], [2.077, 6.231, 1.597], [2.077, 2.077, 1.597], [0.0, 6.231, 3.195], [8.308, 2.077, 3.195], [4.154, 6.231, 3.195], [4.154, 2.077, 3.195], [0.0, 0.0, 4.557], [8.308, 4.154, 4.557], [4.154, 0.0, 4.557], [4.154, 4.154, 4.557], [6.231, 8.297, 5.928], [6.231, 4.157, 5.928], [2.077, -0.011, 5.928], [2.077, 4.157, 5.928], [6.227, 2.073, 7.504], [2.073, 2.073, 7.504], [2.073, 6.228, 7.533], [6.227, 6.227, 7.534], [8.305, 2.071, 9.109], [4.151, 2.071, 9.109], [-0.004, 6.224, 9.15], [4.15, 6.224, 9.15], [-0.0, 0.014, 10.48], [4.154, 0.014, 10.481], [4.155, 4.126, 10.482], [0.001, 4.126, 10.481], [2.076, 0.028, 11.875], [2.077, 4.098, 11.877], [6.23, 0.028, 11.875], [6.231, 4.098, 11.877], [2.05, 6.217, 13.429], [6.204, 6.217, 13.429], [2.05, 2.063, 13.571], [6.204, 2.063, 13.571], [4.128, 2.07, 15.661], [8.282, 2.07, 15.661], [8.281, 4.842, 15.692], [4.127, 4.842, 15.692], [8.282, 7.606, 15.692], [4.127, 7.605, 15.692], [6.204, 0.701, 15.881], [2.05, 0.701, 15.881], [6.204, 3.441, 15.882], [2.049, 3.441, 15.882], [2.049, 6.222, 15.887], [6.203, 6.222, 15.887], [4.133, 3.433, 17.836], [4.133, 0.706, 17.836], [8.288, 3.433, 17.836], [8.287, 0.706, 17.836], [8.288, 6.223, 17.85], [4.134, 6.223, 17.85], [2.058, 7.615, 17.893], [6.212, 7.615, 17.893], [2.058, 4.833, 17.895], [6.212, 4.833, 17.895], [6.212, 2.07, 17.913], [2.058, 2.07, 17.913], [2.074, 0.682, 19.977], [4.151, 7.612, 19.916], [6.228, 0.682, 19.977], [8.305, 7.612, 19.916], [2.074, 3.458, 19.977], [4.151, 2.07, 19.929], [6.228, 3.458, 19.977], [8.305, 2.07, 19.929], [2.074, 6.226, 19.972], [4.151, 4.837, 19.914], [6.229, 6.226, 19.972], [8.305, 4.837, 19.914], [8.311, 0.683, 22.003], [2.08, 7.61, 22.032], [4.157, 0.683, 22.003], [6.234, 7.61, 22.032], [8.311, 3.462, 21.998], [2.08, 2.068, 22.032], [4.157, 3.462, 21.998], [6.234, 2.068, 22.032], [8.311, 6.222, 21.998], [2.08, 4.843, 22.029], [4.157, 6.222, 21.998], [6.234, 4.843, 22.029], [6.233, 0.687, 24.108], [8.311, 7.603, 24.078], [2.079, 0.687, 24.108], [4.157, 7.603, 24.078], [6.234, 3.454, 24.087], [8.311, 2.079, 24.076], [2.079, 3.454, 24.087], [4.157, 2.079, 24.076], [6.234, 6.229, 24.09], [8.311, 4.842, 24.089], [2.08, 6.229, 24.09], [4.157, 4.842, 24.089]]}, "structure_relaxed_in_r2scan": {"lattice_angstrom": [[8.308, 0.0, 0.0], [0.0, 8.308, 0.0], [4.154, -3.482, 40.779]], "species": ["Ga", "Ga", "Ga", "Ga", "Ga", "Ga", "Ni", "Ni", "Ni", "Ni", "Ni", "Ni", "Ni", "Ni", "Ni", "Ni", "Ga", "Ga", "Ga", "Ga", "Ni", "Ni", "Ga", "Ga", "In", "In", "In", "In", "As", "As", "As", "As", "Ga", "Ga", "Ga", "Ga", "As", "As", "As", "As", "In", "In", "In", "In", "As", "As", "As", "As", "Ga", "Ga", "Ga", "Ga", "As", "As", "As", "As", "In", "In", "In", "In", "As", "As", "As", "As", "Ga", "Ga", "Ga", "Ga", "As", "As", "As", "As", "In", "In", "In", "In", "As", "As", "As", "As", "Ga", "Ga", "Ga", "Ga", "As", "As", "As", "As", "In", "In", "In", "In", "Ga", "Ga", "Ga", "Ga", "Ga", "Ga", "Ni", "Ni", "Ni", "Ni", "Ni", "Ni", "Ni", "Ni", "Ni", "Ni", "Ni", "Ni", "Ga", "Ga", "Ga", "Ga", "Ga", "Ga", "Ni", "Ga", "Ni", "Ga", "Ni", "Ga", "Ni", "Ga", "Ni", "Ga", "Ni", "Ga", "Ni", "Ga", "Ni", "Ga", "Ni", "Ga", "Ni", "Ga", "Ni", "Ga", "Ni", "Ga", "Ni", "Ga", "Ni", "Ga", "Ni", "Ga", "Ni", "Ga", "Ni", "Ga", "Ni", "Ga"], "cartesian_positions_angstrom": [[6.236, 8.32, -14.661], [2.081, 8.32, -14.661], [2.081, 5.526, -14.608], [6.235, 5.526, -14.608], [6.235, 2.807, -14.604], [2.081, 2.807, -14.604], [0.004, 6.95, -14.631], [4.158, 6.95, -14.631], [4.159, 1.39, -14.62], [0.004, 1.39, -14.62], [0.003, 4.162, -14.681], [4.157, 4.162, -14.681], [6.238, 6.959, -12.63], [2.084, 6.959, -12.63], [6.238, 1.368, -12.635], [2.084, 1.368, -12.635], [8.315, 5.547, -12.589], [4.161, 5.547, -12.589], [8.315, 2.793, -12.584], [4.161, 2.793, -12.584], [2.084, 4.168, -12.342], [6.238, 4.168, -12.342], [4.161, 8.317, -12.419], [8.315, 8.317, -12.419], [6.236, 2.465, -10.294], [2.082, 5.857, -10.29], [2.082, 2.465, -10.294], [6.236, 5.857, -10.29], [4.158, 2.116, -8.674], [8.313, 6.201, -8.67], [4.159, 6.201, -8.67], [8.312, 2.116, -8.674], [0.003, 0.005, -7.331], [8.312, 4.157, -7.261], [4.157, 0.005, -7.331], [4.158, 4.157, -7.261], [6.234, 8.309, -5.946], [6.234, 4.154, -5.904], [2.08, 0.001, -5.946], [2.08, 4.154, -5.904], [6.231, 6.231, -4.323], [6.231, 2.077, -4.323], [2.077, 6.231, -4.323], [2.077, 2.077, -4.323], [0.0, 6.231, -2.726], [8.308, 2.077, -2.726], [4.154, 6.231, -2.726], [4.154, 2.077, -2.726], [0.0, 0.0, -1.363], [8.308, 4.154, -1.363], [4.154, 0.0, -1.363], [4.154, 4.154, -1.363], [6.231, 8.308, 0.0], [6.231, 4.154, 0.0], [2.077, 0.0, 0.0], [2.077, 4.154, 0.0], [6.231, 6.231, 1.597], [6.231, 2.077, 1.597], [2.077, 6.231, 1.597], [2.077, 2.077, 1.597], [0.0, 6.231, 3.195], [8.308, 2.077, 3.195], [4.154, 6.231, 3.195], [4.154, 2.077, 3.195], [0.0, 0.0, 4.557], [8.308, 4.154, 4.557], [4.154, 0.0, 4.557], [4.154, 4.154, 4.557], [6.23, 8.298, 5.924], [6.23, 4.154, 5.924], [2.076, -0.01, 5.924], [2.076, 4.154, 5.924], [6.228, 2.072, 7.514], [2.074, 2.072, 7.514], [2.074, 6.225, 7.54], [6.228, 6.225, 7.54], [8.305, 2.069, 9.108], [4.151, 2.069, 9.108], [-0.004, 6.222, 9.144], [4.15, 6.222, 9.144], [-0.003, 0.01, 10.493], [4.151, 0.01, 10.493], [4.152, 4.125, 10.493], [-0.002, 4.125, 10.493], [2.073, 0.032, 11.875], [2.074, 4.096, 11.877], [6.227, 0.032, 11.875], [6.228, 4.096, 11.877], [2.058, 6.217, 13.453], [6.213, 6.217, 13.453], [2.058, 2.062, 13.592], [6.212, 2.062, 13.592], [4.133, 2.075, 15.654], [8.287, 2.075, 15.654], [8.286, 4.846, 15.736], [4.132, 4.846, 15.736], [8.286, 7.605, 15.733], [4.132, 7.605, 15.733], [6.209, 0.685, 15.901], [2.055, 0.685, 15.901], [6.208, 3.458, 15.896], [2.054, 3.458, 15.896], [2.052, 6.23, 15.906], [6.206, 6.23, 15.906], [4.136, 3.421, 17.84], [4.137, 0.718, 17.829], [8.291, 3.421, 17.841], [8.291, 0.718, 17.829], [8.293, 6.229, 17.869], [4.139, 6.229, 17.869], [2.062, 7.609, 17.91], [6.216, 7.609, 17.91], [2.062, 4.843, 17.904], [6.216, 4.843, 17.904], [6.215, 2.071, 17.898], [2.061, 2.071, 17.898], [2.08, 0.698, 19.967], [4.155, 7.617, 19.924], [6.234, 0.698, 19.967], [8.31, 7.617, 19.924], [2.081, 3.441, 19.966], [4.156, 2.067, 19.942], [6.235, 3.441, 19.966], [8.31, 2.067, 19.942], [2.081, 6.228, 19.991], [4.156, 4.836, 19.915], [6.235, 6.228, 19.991], [8.31, 4.836, 19.916], [8.312, 0.678, 22.015], [2.08, 7.612, 22.017], [4.158, 0.678, 22.014], [6.234, 7.612, 22.017], [8.312, 3.471, 22.0], [2.08, 2.068, 22.019], [4.158, 3.471, 22.0], [6.234, 2.068, 22.019], [8.311, 6.217, 22.002], [2.08, 4.839, 22.02], [4.157, 6.217, 22.002], [6.234, 4.839, 22.02], [6.234, 0.683, 24.063], [8.311, 7.6, 24.079], [2.08, 0.683, 24.063], [4.157, 7.6, 24.079], [6.234, 3.451, 24.06], [8.311, 2.078, 24.073], [2.08, 3.451, 24.06], [4.157, 2.078, 24.073], [6.234, 6.231, 24.064], [8.311, 4.84, 24.084], [2.08, 6.231, 24.065], [4.157, 4.84, 24.084]]}}, {"contact_face": "(100)", "contact_strains_percent": [2.1, 2.1], "area_angstrom2": 69.0, "formula": "As36Ga48In16Ni36", "electron_barrier_eV": -0.1, "hole_barrier_eV": 0.62, "interface_energy_J_per_m2": 0.76, "k_mesh": [4, 4, 1], "largest_force_eV_per_angstrom": 0.067, "relaxation_settled": true, "thickest_mixed_layer_angstrom": 0.0, "contact_atoms": 68, "contact_atoms_over_3.6_angstrom_from_the_semiconductors": 48, "structure_from_the_learned_potential": {"lattice_angstrom": [[8.308, 0.0, 0.0], [0.0, 8.308, 0.0], [-0.002, 4.141, 37.294]], "species": ["Ni", "Ni", "Ni", "Ni", "Ni", "Ni", "Ni", "Ni", "Ga", "Ga", "Ga", "Ga", "Ga", "Ga", "Ga", "Ga", "Ni", "Ni", "Ni", "Ni", "Ni", "Ni", "As", "As", "As", "As", "In", "In", "In", "In", "As", "As", "As", "As", "Ga", "Ga", "Ga", "Ga", "As", "As", "As", "As", "In", "In", "In", "In", "As", "As", "As", "As", "Ga", "Ga", "Ga", "Ga", "As", "As", "As", "As", "In", "In", "In", "In", "As", "As", "As", "As", "Ga", "Ga", "Ga", "Ga", "As", "As", "As", "As", "In", "In", "In", "In", "As", "As", "As", "As", "Ga", "Ga", "Ga", "Ga", "As", "As", "As", "As", "Ni", "Ni", "Ni", "Ni", "Ni", "Ni", "Ga", "Ga", "Ga", "Ga", "Ga", "Ga", "Ga", "Ga", "Ni", "Ni", "Ni", "Ni", "Ni", "Ni", "Ni", "Ni", "Ga", "Ga", "Ga", "Ga", "Ga", "Ga", "Ga", "Ga", "Ni", "Ni", "Ni", "Ni", "Ni", "Ni", "Ni", "Ni", "Ga", "Ga", "Ga", "Ga", "Ga", "Ga", "Ga", "Ga"], "cartesian_positions_angstrom": [[2.083, 6.228, -15.934], [2.082, 2.079, -15.934], [6.237, 6.228, -15.902], [6.236, 2.079, -15.902], [8.258, 4.153, -15.891], [8.258, -0.001, -15.888], [4.211, 8.308, -15.887], [4.211, 4.155, -15.89], [2.081, 4.155, -14.583], [2.082, 8.308, -14.582], [6.236, 8.307, -14.448], [6.236, 4.153, -14.448], [4.228, 6.232, -14.398], [8.245, 2.077, -14.399], [4.229, 2.08, -14.399], [8.246, 6.23, -14.399], [4.085, 8.311, -13.19], [4.085, 4.157, -13.189], [0.082, 4.153, -13.186], [0.082, 8.308, -13.188], [2.083, 2.081, -13.198], [2.083, 6.234, -13.195], [6.239, 8.312, -11.93], [6.239, 4.158, -11.93], [2.086, 8.314, -11.862], [2.085, 4.158, -11.861], [6.232, 2.082, -10.357], [6.232, 6.236, -10.356], [2.08, 6.236, -10.136], [2.079, 2.082, -10.134], [4.218, 6.238, -8.661], [4.219, 2.084, -8.661], [8.248, 2.083, -8.662], [8.248, 6.237, -8.662], [-0.005, 0.006, -7.288], [8.304, 4.16, -7.288], [4.167, 0.006, -7.286], [4.167, 4.161, -7.286], [6.236, 8.308, -5.92], [6.236, 4.154, -5.92], [2.081, 0.0, -5.935], [2.081, 4.155, -5.935], [6.231, 6.231, -4.323], [6.231, 2.077, -4.323], [2.077, 6.231, -4.323], [2.077, 2.077, -4.323], [0.0, 6.231, -2.726], [8.308, 2.077, -2.726], [4.154, 6.231, -2.726], [4.154, 2.077, -2.726], [0.0, 0.0, -1.363], [8.308, 4.154, -1.363], [4.154, 0.0, -1.363], [4.154, 4.154, -1.363], [6.231, 8.308, 0.0], [6.231, 4.154, 0.0], [2.077, 0.0, 0.0], [2.077, 4.154, 0.0], [6.231, 6.231, 1.597], [6.231, 2.077, 1.597], [2.077, 6.231, 1.597], [2.077, 2.077, 1.597], [0.0, 6.231, 3.195], [8.308, 2.077, 3.195], [4.154, 6.231, 3.195], [4.154, 2.077, 3.195], [0.0, 0.0, 4.557], [8.308, 4.154, 4.557], [4.154, 0.0, 4.557], [4.154, 4.154, 4.557], [6.232, 8.303, 5.931], [6.232, 4.149, 5.929], [2.077, -0.005, 5.931], [2.077, 4.149, 5.929], [2.075, 6.226, 7.522], [6.229, 6.226, 7.522], [2.073, 2.073, 7.522], [6.228, 2.073, 7.522], [4.153, 6.189, 9.126], [4.151, 2.099, 9.125], [-0.001, 6.189, 9.126], [8.306, 2.099, 9.126], [4.153, 8.298, 10.386], [-0.001, 8.298, 10.388], [4.152, 4.143, 10.543], [8.306, 4.143, 10.543], [6.226, 8.288, 11.835], [2.074, 8.288, 11.835], [2.075, 4.136, 11.897], [6.229, 4.136, 11.896], [8.306, 8.294, 13.144], [4.15, 8.294, 13.147], [6.229, 1.984, 13.163], [6.23, 6.286, 13.163], [2.076, 6.286, 13.162], [2.075, 1.984, 13.162], [8.307, 6.147, 14.367], [8.306, 2.128, 14.367], [4.151, 2.128, 14.367], [4.152, 6.146, 14.368], [2.077, 4.136, 14.418], [6.231, 4.136, 14.418], [6.228, 8.291, 14.552], [2.073, 8.291, 14.554], [2.077, 6.161, 15.864], [2.076, 2.114, 15.864], [6.232, 6.162, 15.86], [6.231, 2.114, 15.861], [0.003, 4.137, 15.875], [4.151, 4.137, 15.875], [8.308, 8.291, 15.898], [4.148, 8.291, 15.898], [4.153, 6.211, 17.233], [2.078, 4.139, 17.268], [4.152, 2.066, 17.234], [2.076, 8.293, 17.246], [0.004, 6.211, 17.234], [6.232, 4.139, 17.256], [0.003, 2.066, 17.234], [6.23, 8.293, 17.235], [2.079, 6.218, 18.63], [0.002, 4.139, 18.66], [2.079, 2.061, 18.63], [0.0, 8.293, 18.634], [6.233, 6.218, 18.604], [4.154, 4.139, 18.66], [6.233, 2.06, 18.604], [4.153, 8.293, 18.634], [4.162, 6.221, 20.03], [2.079, 4.141, 20.028], [4.162, 2.061, 20.03], [2.078, 8.295, 20.018], [-0.003, 6.22, 20.03], [6.232, 4.14, 20.006], [-0.003, 2.061, 20.03], [6.232, 8.294, 19.995]]}, "structure_relaxed_in_r2scan": {"lattice_angstrom": [[8.308, 0.0, 0.0], [0.0, 8.308, 0.0], [-0.003, 4.14, 37.267]], "species": ["Ni", "Ni", "Ni", "Ni", "Ni", "Ni", "Ni", "Ni", "Ga", "Ga", "Ga", "Ga", "Ga", "Ga", "Ga", "Ga", "Ni", "Ni", "Ni", "Ni", "Ni", "Ni", "As", "As", "As", "As", "In", "In", "In", "In", "As", "As", "As", "As", "Ga", "Ga", "Ga", "Ga", "As", "As", "As", "As", "In", "In", "In", "In", "As", "As", "As", "As", "Ga", "Ga", "Ga", "Ga", "As", "As", "As", "As", "In", "In", "In", "In", "As", "As", "As", "As", "Ga", "Ga", "Ga", "Ga", "As", "As", "As", "As", "In", "In", "In", "In", "As", "As", "As", "As", "Ga", "Ga", "Ga", "Ga", "As", "As", "As", "As", "Ni", "Ni", "Ni", "Ni", "Ni", "Ni", "Ga", "Ga", "Ga", "Ga", "Ga", "Ga", "Ga", "Ga", "Ni", "Ni", "Ni", "Ni", "Ni", "Ni", "Ni", "Ni", "Ga", "Ga", "Ga", "Ga", "Ga", "Ga", "Ga", "Ga", "Ni", "Ni", "Ni", "Ni", "Ni", "Ni", "Ni", "Ni", "Ga", "Ga", "Ga", "Ga", "Ga", "Ga", "Ga", "Ga"], "cartesian_positions_angstrom": [[2.082, 6.231, -15.937], [2.081, 2.077, -15.937], [6.235, 6.232, -15.902], [6.235, 2.075, -15.903], [8.258, 4.154, -15.894], [8.259, -0.001, -15.896], [4.211, 8.308, -15.896], [4.21, 4.154, -15.894], [2.081, 4.155, -14.57], [2.081, 8.308, -14.571], [6.235, 8.308, -14.461], [6.235, 4.154, -14.462], [4.226, 6.232, -14.368], [8.245, 2.076, -14.369], [4.226, 2.077, -14.369], [8.245, 6.231, -14.368], [4.111, 8.309, -13.17], [4.111, 4.154, -13.175], [0.051, 4.154, -13.175], [0.052, 8.308, -13.17], [2.081, 2.074, -13.201], [2.081, 6.236, -13.199], [6.236, 8.31, -11.938], [6.235, 4.156, -11.937], [2.082, 8.31, -11.878], [2.081, 4.155, -11.879], [6.234, 2.079, -10.376], [6.234, 6.232, -10.376], [2.079, 6.23, -10.173], [2.079, 2.081, -10.172], [4.214, 6.234, -8.668], [4.214, 2.078, -8.668], [8.253, 2.078, -8.668], [8.253, 6.234, -8.668], [-0.004, 0.002, -7.298], [8.304, 4.156, -7.299], [4.163, 0.002, -7.298], [4.164, 4.156, -7.299], [6.233, 8.309, -5.919], [6.233, 4.154, -5.92], [2.079, 0.0, -5.932], [2.079, 4.154, -5.933], [6.231, 6.231, -4.323], [6.231, 2.077, -4.323], [2.077, 6.231, -4.323], [2.077, 2.077, -4.323], [0.0, 6.231, -2.726], [8.308, 2.077, -2.726], [4.154, 6.231, -2.726], [4.154, 2.077, -2.726], [0.0, 0.0, -1.363], [8.308, 4.154, -1.363], [4.154, 0.0, -1.363], [4.154, 4.154, -1.363], [6.231, 8.308, 0.0], [6.231, 4.154, 0.0], [2.077, 0.0, 0.0], [2.077, 4.154, 0.0], [6.231, 6.231, 1.597], [6.231, 2.077, 1.597], [2.077, 6.231, 1.597], [2.077, 2.077, 1.597], [0.0, 6.231, 3.195], [8.308, 2.077, 3.195], [4.154, 6.231, 3.195], [4.154, 2.077, 3.195], [0.0, 0.0, 4.557], [8.308, 4.154, 4.557], [4.154, 0.0, 4.557], [4.154, 4.154, 4.557], [6.231, 8.304, 5.928], [6.231, 4.15, 5.927], [2.077, -0.004, 5.928], [2.077, 4.15, 5.927], [2.076, 6.226, 7.534], [6.231, 6.226, 7.534], [2.076, 2.073, 7.534], [6.23, 2.072, 7.533], [4.154, 6.189, 9.136], [4.154, 2.102, 9.136], [-0.001, 6.19, 9.136], [8.307, 2.102, 9.136], [4.151, 8.3, 10.416], [0.002, 8.3, 10.417], [4.153, 4.145, 10.575], [8.308, 4.145, 10.575], [6.23, 8.292, 11.854], [2.077, 8.293, 11.855], [2.076, 4.139, 11.91], [6.23, 4.139, 11.91], [8.306, 8.295, 13.14], [4.156, 8.295, 13.141], [6.231, 2.014, 13.147], [6.231, 6.264, 13.147], [2.077, 6.263, 13.152], [2.077, 2.015, 13.152], [8.308, 6.156, 14.348], [8.308, 2.123, 14.348], [4.155, 2.123, 14.349], [4.155, 6.156, 14.348], [2.078, 4.139, 14.438], [6.232, 4.139, 14.436], [6.23, 8.293, 14.545], [2.076, 8.293, 14.546], [2.078, 6.166, 15.876], [2.078, 2.112, 15.876], [6.232, 6.167, 15.877], [6.232, 2.112, 15.877], [-0.001, 4.139, 15.875], [4.157, 4.139, 15.875], [8.306, 8.293, 15.907], [4.153, 8.294, 15.907], [4.154, 6.213, 17.223], [2.078, 4.139, 17.257], [4.154, 2.066, 17.223], [2.076, 8.294, 17.241], [0.003, 6.213, 17.223], [6.232, 4.139, 17.248], [0.003, 2.065, 17.223], [6.23, 8.293, 17.232], [2.079, 6.214, 18.618], [-0.001, 4.139, 18.644], [2.079, 2.065, 18.618], [-0.003, 8.293, 18.633], [6.233, 6.215, 18.602], [4.157, 4.139, 18.644], [6.233, 2.064, 18.602], [4.156, 8.294, 18.633], [4.16, 6.218, 20.022], [2.078, 4.14, 20.01], [4.16, 2.061, 20.022], [2.077, 8.294, 20.004], [-0.003, 6.218, 20.023], [6.232, 4.139, 19.994], [-0.003, 2.061, 20.023], [6.231, 8.294, 19.988]]}}, {"contact_face": "(100)", "contact_strains_percent": [-3.8, -3.8], "area_angstrom2": 69.0, "formula": "As34Ga61In20Ni38", "electron_barrier_eV": 0.3, "hole_barrier_eV": 0.22, "interface_energy_J_per_m2": 0.96, "k_mesh": [4, 4, 1], "largest_force_eV_per_angstrom": 0.119, "relaxation_settled": true, "thickest_mixed_layer_angstrom": 0.0, "contact_atoms": 83, "contact_atoms_over_3.6_angstrom_from_the_semiconductors": 63, "structure_from_the_learned_potential": {"lattice_angstrom": [[8.308, 0.0, 0.0], [0.0, 8.308, 0.0], [2.078, 0.685, 41.579]], "species": ["Ga", "Ga", "Ga", "Ga", "Ga", "Ga", "Ga", "Ga", "Ga", "Ni", "Ni", "Ni", "Ni", "Ni", "Ni", "Ni", "Ni", "Ni", "Ga", "Ga", "Ga", "Ga", "Ga", "Ga", "Ga", "Ga", "Ga", "Ni", "As", "In", "In", "In", "In", "As", "As", "As", "As", "Ga", "Ga", "Ga", "Ga", "As", "As", "As", "As", "In", "In", "In", "In", "As", "As", "As", "As", "Ga", "Ga", "Ga", "Ga", "As", "As", "As", "As", "In", "In", "In", "In", "As", "As", "As", "As", "Ga", "Ga", "Ga", "Ga", "As", "As", "As", "As", "In", "In", "In", "In", "As", "As", "As", "As", "Ga", "Ga", "Ga", "Ga", "As", "As", "As", "As", "In", "In", "In", "In", "As", "Ni", "Ga", "Ga", "Ga", "Ga", "Ga", "Ga", "Ga", "Ga", "Ga", "Ni", "Ni", "Ni", "Ni", "Ni", "Ni", "Ni", "Ni", "Ni", "Ga", "Ga", "Ga", "Ga", "Ga", "Ga", "Ga", "Ga", "Ga", "Ni", "Ni", "Ni", "Ni", "Ni", "Ni", "Ni", "Ni", "Ni", "Ga", "Ga", "Ga", "Ga", "Ga", "Ga", "Ga", "Ga", "Ga", "Ni", "Ni", "Ni", "Ni", "Ni", "Ni", "Ni", "Ni", "Ni"], "cartesian_positions_angstrom": [[0.618, 0.004, -16.13], [3.524, 0.005, -16.128], [3.501, 5.54, -16.11], [0.641, 2.771, -16.101], [0.641, 5.539, -16.111], [3.501, 2.77, -16.1], [6.225, 5.575, -16.098], [6.224, 2.736, -16.089], [6.224, 0.004, -16.068], [2.07, 6.955, -14.749], [2.07, 1.356, -14.744], [2.072, 4.158, -14.666], [4.904, 4.158, -14.578], [7.544, 4.158, -14.579], [7.56, 1.377, -14.445], [4.89, 6.934, -14.447], [7.559, 6.933, -14.45], [4.891, 1.377, -14.441], [0.663, 5.582, -13.101], [3.477, 2.731, -13.099], [3.44, 0.001, -13.104], [0.698, 0.0, -13.104], [3.476, 5.584, -13.098], [0.662, 2.734, -13.102], [6.224, 5.489, -12.877], [6.225, 2.824, -12.88], [6.226, 0.0, -12.778], [2.071, 4.158, -11.981], [2.07, 0.005, -11.113], [6.236, 6.519, -10.376], [6.237, 1.8, -10.379], [2.077, 2.459, -10.13], [2.08, 5.859, -10.131], [8.242, 2.084, -8.662], [4.226, 2.084, -8.666], [8.243, 6.233, -8.662], [4.224, 6.236, -8.664], [0.008, 0.005, -7.294], [8.242, 4.159, -7.283], [4.153, 0.006, -7.294], [4.228, 4.159, -7.286], [6.234, 8.308, -5.928], [6.233, 4.154, -5.872], [2.081, 0.0, -5.927], [2.081, 4.154, -5.97], [6.231, 6.231, -4.323], [6.231, 2.077, -4.323], [2.077, 6.231, -4.323], [2.077, 2.077, -4.323], [0.0, 6.231, -2.726], [8.308, 2.077, -2.726], [4.154, 6.231, -2.726], [4.154, 2.077, -2.726], [0.0, 0.0, -1.363], [8.308, 4.154, -1.363], [4.154, 0.0, -1.363], [4.154, 4.154, -1.363], [6.231, 8.308, 0.0], [6.231, 4.154, 0.0], [2.077, 0.0, 0.0], [2.077, 4.154, 0.0], [6.231, 6.231, 1.597], [6.231, 2.077, 1.597], [2.077, 6.231, 1.597], [2.077, 2.077, 1.597], [0.0, 6.231, 3.195], [8.308, 2.077, 3.195], [4.154, 6.231, 3.195], [4.154, 2.077, 3.195], [0.0, 0.0, 4.557], [8.308, 4.154, 4.557], [4.154, 0.0, 4.557], [4.154, 4.154, 4.557], [6.232, 8.322, 5.925], [6.232, 4.131, 5.925], [2.076, 0.014, 5.925], [2.076, 4.131, 5.925], [6.256, 6.226, 7.488], [2.045, 6.227, 7.487], [6.198, 2.072, 7.559], [2.104, 2.072, 7.561], [4.151, 6.223, 9.027], [8.305, 2.069, 9.133], [8.306, 6.224, 9.122], [4.152, 2.069, 9.216], [4.153, 4.252, 10.484], [4.151, 8.193, 10.484], [8.307, 4.141, 10.49], [8.305, -0.003, 10.492], [2.077, 4.213, 11.862], [6.23, 4.217, 11.864], [6.226, 8.22, 11.866], [2.075, 8.22, 11.865], [5.845, 2.064, 13.32], [2.451, 2.062, 13.324], [1.754, 6.214, 13.578], [6.545, 6.218, 13.583], [8.301, 2.071, 14.309], [4.149, 2.072, 15.176], [8.301, 6.227, 16.002], [2.809, 6.226, 16.07], [5.482, 6.225, 16.072], [8.3, 3.44, 16.304], [2.715, 0.666, 16.287], [5.576, 0.662, 16.288], [8.299, 0.702, 16.305], [5.574, 3.478, 16.295], [2.719, 3.475, 16.296], [1.37, 7.566, 17.648], [1.368, 4.886, 17.648], [6.924, 7.564, 17.65], [6.925, 4.887, 17.65], [4.145, 7.549, 17.762], [4.145, 4.905, 17.766], [4.148, 2.068, 17.855], [6.949, 2.069, 17.95], [1.344, 2.069, 17.95], [8.303, 6.226, 19.272], [2.734, 6.227, 19.279], [5.56, 6.227, 19.279], [2.768, 0.642, 19.299], [5.527, 0.642, 19.3], [5.527, 3.498, 19.296], [2.768, 3.498, 19.295], [8.302, 0.62, 19.34], [8.302, 3.521, 19.336], [6.904, 7.586, 20.868], [6.904, 4.862, 20.86], [6.895, 2.074, 20.817], [4.147, 7.589, 20.844], [4.147, 4.86, 20.834], [4.147, 2.074, 20.821], [1.391, 7.587, 20.869], [1.391, 4.862, 20.861], [1.4, 2.074, 20.816], [8.302, 0.698, 22.353], [8.302, 6.218, 22.393], [8.302, 3.452, 22.359], [5.516, 0.693, 22.386], [5.52, 6.222, 22.418], [5.522, 3.454, 22.387], [2.78, 0.693, 22.386], [2.777, 6.222, 22.418], [2.775, 3.453, 22.388], [6.936, 7.624, 23.907], [6.933, 4.829, 23.933], [6.936, 2.071, 23.907], [4.148, 7.614, 23.968], [4.148, 4.83, 23.96], [4.148, 2.081, 23.971], [1.359, 7.623, 23.907], [1.362, 4.829, 23.932], [1.359, 2.072, 23.908]]}, "structure_relaxed_in_r2scan": {"lattice_angstrom": [[8.308, 0.0, 0.0], [0.0, 8.308, 0.0], [2.075, 0.682, 41.552]], "species": ["Ga", "Ga", "Ga", "Ga", "Ga", "Ga", "Ga", "Ga", "Ga", "Ni", "Ni", "Ni", "Ni", "Ni", "Ni", "Ni", "Ni", "Ni", "Ga", "Ga", "Ga", "Ga", "Ga", "Ga", "Ga", "Ga", "Ga", "Ni", "As", "In", "In", "In", "In", "As", "As", "As", "As", "Ga", "Ga", "Ga", "Ga", "As", "As", "As", "As", "In", "In", "In", "In", "As", "As", "As", "As", "Ga", "Ga", "Ga", "Ga", "As", "As", "As", "As", "In", "In", "In", "In", "As", "As", "As", "As", "Ga", "Ga", "Ga", "Ga", "As", "As", "As", "As", "In", "In", "In", "In", "As", "As", "As", "As", "Ga", "Ga", "Ga", "Ga", "As", "As", "As", "As", "In", "In", "In", "In", "As", "Ni", "Ga", "Ga", "Ga", "Ga", "Ga", "Ga", "Ga", "Ga", "Ga", "Ni", "Ni", "Ni", "Ni", "Ni", "Ni", "Ni", "Ni", "Ni", "Ga", "Ga", "Ga", "Ga", "Ga", "Ga", "Ga", "Ga", "Ga", "Ni", "Ni", "Ni", "Ni", "Ni", "Ni", "Ni", "Ni", "Ni", "Ga", "Ga", "Ga", "Ga", "Ga", "Ga", "Ga", "Ga", "Ga", "Ni", "Ni", "Ni", "Ni", "Ni", "Ni", "Ni", "Ni", "Ni"], "cartesian_positions_angstrom": [[0.595, 0.004, -16.104], [3.549, 0.004, -16.103], [3.521, 5.558, -16.108], [0.616, 2.756, -16.086], [0.623, 5.558, -16.109], [3.528, 2.755, -16.086], [6.226, 5.602, -16.106], [6.226, 2.714, -16.092], [6.226, 0.004, -16.078], [2.072, 6.946, -14.738], [2.072, 1.36, -14.746], [2.072, 4.167, -14.702], [4.915, 4.164, -14.601], [7.536, 4.164, -14.603], [7.545, 1.37, -14.441], [4.908, 6.939, -14.44], [7.545, 6.94, -14.442], [4.909, 1.37, -14.438], [0.64, 5.574, -13.106], [3.5, 2.738, -13.112], [3.46, 0.004, -13.105], [0.684, 0.004, -13.104], [3.503, 5.575, -13.105], [0.643, 2.739, -13.112], [6.226, 5.486, -12.882], [6.227, 2.83, -12.892], [6.227, 0.008, -12.741], [2.072, 4.155, -12.033], [2.073, -0.004, -11.131], [6.232, 6.45, -10.388], [6.232, 1.846, -10.394], [2.077, 2.483, -10.17], [2.078, 5.821, -10.163], [8.245, 2.092, -8.667], [4.218, 2.092, -8.668], [8.248, 6.224, -8.664], [4.216, 6.224, -8.664], [0.008, 0.005, -7.304], [8.232, 4.156, -7.286], [4.148, 0.006, -7.304], [4.231, 4.157, -7.287], [6.232, 8.309, -5.931], [6.231, 4.154, -5.868], [2.078, 0.0, -5.931], [2.078, 4.155, -5.97], [6.231, 6.231, -4.323], [6.231, 2.077, -4.323], [2.077, 6.231, -4.323], [2.077, 2.077, -4.323], [0.0, 6.231, -2.726], [8.308, 2.077, -2.726], [4.154, 6.231, -2.726], [4.154, 2.077, -2.726], [0.0, 0.0, -1.363], [8.308, 4.154, -1.363], [4.154, 0.0, -1.363], [4.154, 4.154, -1.363], [6.231, 8.308, 0.0], [6.231, 4.154, 0.0], [2.077, 0.0, 0.0], [2.077, 4.154, 0.0], [6.231, 6.231, 1.597], [6.231, 2.077, 1.597], [2.077, 6.231, 1.597], [2.077, 2.077, 1.597], [0.0, 6.231, 3.195], [8.308, 2.077, 3.195], [4.154, 6.231, 3.195], [4.154, 2.077, 3.195], [0.0, 0.0, 4.557], [8.308, 4.154, 4.557], [4.154, 0.0, 4.557], [4.154, 4.154, 4.557], [6.233, 8.324, 5.927], [6.232, 4.135, 5.927], [2.075, 0.017, 5.927], [2.075, 4.135, 5.927], [6.265, 6.23, 7.493], [2.038, 6.23, 7.493], [6.203, 2.075, 7.564], [2.1, 2.075, 7.564], [4.151, 6.229, 9.021], [8.306, 2.072, 9.14], [8.306, 6.227, 9.137], [4.152, 2.073, 9.22], [4.152, 4.262, 10.487], [4.151, 8.193, 10.491], [8.305, 4.141, 10.509], [8.305, 0.002, 10.512], [2.084, 4.217, 11.868], [6.218, 4.218, 11.868], [6.218, 8.231, 11.874], [2.083, 8.231, 11.873], [5.814, 2.073, 13.359], [2.482, 2.072, 13.359], [1.831, 6.221, 13.602], [6.47, 6.222, 13.604], [8.302, 2.076, 14.322], [4.148, 2.076, 15.228], [8.302, 6.219, 15.947], [2.82, 6.221, 16.095], [5.474, 6.22, 16.095], [8.301, 3.46, 16.3], [2.722, 0.65, 16.304], [5.573, 0.648, 16.304], [8.301, 0.677, 16.286], [5.564, 3.498, 16.322], [2.73, 3.497, 16.322], [1.356, 7.552, 17.641], [1.352, 4.904, 17.648], [6.939, 7.551, 17.642], [6.943, 4.904, 17.649], [4.147, 7.55, 17.778], [4.147, 4.913, 17.81], [4.148, 2.059, 17.893], [6.954, 2.064, 17.95], [1.341, 2.064, 17.95], [8.302, 6.23, 19.294], [2.707, 6.234, 19.276], [5.587, 6.234, 19.277], [2.751, 0.62, 19.301], [5.544, 0.62, 19.301], [5.549, 3.514, 19.287], [2.745, 3.514, 19.287], [8.301, 0.6, 19.34], [8.302, 3.537, 19.333], [6.893, 7.586, 20.898], [6.889, 4.856, 20.881], [6.904, 2.079, 20.812], [4.147, 7.568, 20.835], [4.147, 4.875, 20.794], [4.147, 2.077, 20.748], [1.402, 7.586, 20.898], [1.406, 4.856, 20.881], [1.391, 2.079, 20.811], [8.302, 0.698, 22.347], [8.301, 6.218, 22.379], [8.301, 3.45, 22.348], [5.499, 0.703, 22.36], [5.506, 6.21, 22.428], [5.498, 3.453, 22.378], [2.795, 0.703, 22.361], [2.789, 6.21, 22.429], [2.796, 3.452, 22.379], [6.923, 7.63, 23.863], [6.946, 4.822, 23.914], [6.927, 2.072, 23.865], [4.148, 7.64, 23.963], [4.148, 4.81, 24.016], [4.147, 2.064, 23.988], [1.372, 7.63, 23.863], [1.348, 4.822, 23.914], [1.368, 2.072, 23.866]]}}, {"contact_face": "(100)", "contact_strains_percent": [2.1, 2.1], "area_angstrom2": 86.3, "formula": "As44Ga60In27Ni44", "electron_barrier_eV": 0.08, "hole_barrier_eV": 0.44, "interface_energy_J_per_m2": 1.09, "rough_electron_barriers_at_the_semiconductors_upper_and_lower_faces_from_the_field_in_its_middle_eV": [0.19, -0.03], "k_mesh": [4, 4, 1], "largest_force_eV_per_angstrom": 0.05, "relaxation_settled": true, "thickest_mixed_layer_angstrom": 0.0, "contact_atoms": 84, "contact_atoms_over_3.6_angstrom_from_the_semiconductors": 53, "structure_from_the_learned_potential": {"lattice_angstrom": [[4.154, 8.308, 0.0], [-8.308, 4.154, 0.0], [-1.652, 4.292, 38.824]], "species": ["Ni", "Ni", "Ni", "Ni", "Ni", "Ni", "Ni", "Ni", "Ni", "Ni", "Ga", "Ga", "Ga", "Ga", "Ga", "Ga", "Ga", "Ga", "Ga", "Ga", "Ni", "Ni", "Ni", "Ni", "Ni", "Ni", "Ni", "Ni", "Ni", "Ni", "As", "As", "As", "In", "In", "In", "In", "In", "In", "As", "As", "As", "As", "As", "In", "Ga", "Ga", "Ga", "Ga", "Ga", "As", "As", "As", "As", "As", "In", "In", "In", "In", "In", "As", "As", "As", "As", "As", "Ga", "Ga", "Ga", "Ga", "Ga", "As", "As", "As", "As", "As", "In", "In", "In", "In", "In", "As", "As", "As", "As", "As", "Ga", "Ga", "Ga", "Ga", "Ga", "As", "As", "As", "As", "As", "In", "In", "In", "In", "In", "As", "As", "As", "As", "As", "Ga", "Ga", "Ga", "Ga", "Ga", "As", "As", "As", "As", "As", "In", "In", "In", "In", "In", "As", "Ni", "Ni", "Ni", "Ni", "Ga", "Ga", "Ga", "Ga", "Ga", "Ga", "Ga", "Ga", "Ga", "Ga", "Ni", "Ni", "Ni", "Ni", "Ni", "Ni", "Ni", "Ni", "Ni", "Ni", "Ga", "Ga", "Ga", "Ga", "Ga", "Ga", "Ga", "Ga", "Ga", "Ga", "Ni", "Ni", "Ni", "Ni", "Ni", "Ni", "Ni", "Ni", "Ni", "Ni", "Ga", "Ga", "Ga", "Ga", "Ga", "Ga", "Ga", "Ga", "Ga", "Ga"], "cartesian_positions_angstrom": [[1.212, 4.032, -15.476], [-3.778, 10.634, -15.579], [0.801, 1.157, -15.552], [-2.078, 1.541, -15.543], [1.633, 6.858, -15.517], [-0.81, 10.241, -15.571], [-4.174, 7.715, -15.547], [-4.575, 4.849, -15.547], [-1.248, 7.254, -15.496], [-1.622, 4.434, -15.439], [3.335, 8.176, -14.212], [-6.242, 3.604, -14.266], [-2.525, 8.982, -14.235], [-0.392, 2.807, -14.038], [2.925, 5.242, -14.068], [0.377, 8.55, -14.116], [-3.332, 3.156, -14.103], [-5.84, 6.508, -14.115], [0.015, 5.653, -13.886], [-2.942, 6.025, -14.057], [-2.064, 1.448, -12.813], [1.794, 6.937, -12.82], [0.846, 1.062, -12.788], [1.372, 3.977, -12.602], [-4.66, 4.806, -12.81], [-3.652, 10.76, -12.805], [-0.988, 10.234, -12.814], [-1.714, 4.441, -12.653], [-1.399, 7.342, -12.764], [-4.172, 7.711, -12.856], [3.286, 8.149, -11.407], [-2.687, 8.866, -11.502], [-6.205, 3.708, -11.427], [-3.366, 3.145, -11.119], [0.342, 8.391, -11.114], [-0.446, 2.808, -11.04], [1.977, 5.539, -10.579], [-5.646, 6.601, -10.87], [-1.954, 5.979, -10.506], [-4.596, 10.334, -8.53], [-3.855, 2.082, -8.646], [0.397, 2.119, -8.69], [0.059, 6.155, -8.756], [-4.029, 6.254, -8.801], [-2.19, 10.352, -9.26], [-4.143, 4.233, -7.304], [-4.194, 8.241, -7.261], [-0.107, 0.086, -7.344], [0.028, 4.111, -7.306], [0.05, 8.182, -7.303], [-6.269, 4.148, -5.981], [2.067, 4.136, -5.884], [2.059, 8.324, -5.899], [-2.061, 4.166, -5.941], [-2.062, 8.308, -5.964], [-2.077, 10.385, -4.323], [-6.231, 6.231, -4.323], [2.077, 6.231, -4.323], [-2.077, 2.077, -4.323], [-2.077, 6.231, -4.323], [-4.154, 2.077, -2.726], [-4.154, 6.231, -2.726], [-4.154, 10.385, -2.726], [0.0, 2.077, -2.726], [0.0, 6.231, -2.726], [-4.154, 4.154, -1.363], [-4.154, 8.308, -1.363], [0.0, 0.0, -1.363], [0.0, 4.154, -1.363], [0.0, 8.308, -1.363], [-6.231, 4.154, 0.0], [2.077, 4.154, 0.0], [2.077, 8.308, 0.0], [-2.077, 4.154, 0.0], [-2.077, 8.308, 0.0], [-2.077, 10.385, 1.597], [-6.231, 6.231, 1.597], [2.077, 6.231, 1.597], [-2.077, 2.077, 1.597], [-2.077, 6.231, 1.597], [-4.154, 2.077, 3.195], [-4.154, 6.231, 3.195], [-4.154, 10.385, 3.195], [0.0, 2.077, 3.195], [0.0, 6.231, 3.195], [-4.154, 4.154, 4.557], [-4.154, 8.308, 4.557], [0.0, 0.0, 4.557], [0.0, 4.154, 4.557], [0.0, 8.308, 4.557], [-6.226, 4.147, 5.926], [2.071, 4.146, 5.93], [2.079, 8.303, 5.91], [-2.074, 4.162, 5.938], [-2.079, 8.296, 5.927], [-2.066, 2.066, 7.506], [2.056, 6.236, 7.511], [-2.082, 10.373, 7.521], [-6.233, 6.218, 7.529], [-2.074, 6.238, 7.555], [0.015, 10.323, 9.09], [-4.177, 10.446, 9.113], [-4.17, 6.295, 9.133], [-0.008, 2.002, 9.137], [0.019, 6.194, 9.155], [-4.172, 4.133, 10.355], [0.058, 4.065, 10.467], [-4.196, 8.424, 10.489], [0.029, 8.272, 10.526], [4.113, 8.284, 10.597], [-2.098, 4.125, 11.673], [-6.177, 4.138, 11.813], [-2.087, 8.394, 11.832], [-6.211, 8.276, 11.931], [2.029, 8.228, 12.104], [-2.22, 6.223, 13.232], [-1.6, 10.428, 13.418], [-5.605, 6.143, 13.445], [-2.442, 2.201, 13.44], [1.224, 6.045, 13.537], [0.126, 2.098, 14.334], [2.586, 7.949, 14.961], [-0.795, 5.502, 15.206], [-4.162, 2.917, 15.22], [-3.763, 5.739, 15.227], [-4.548, 10.391, 16.136], [-1.711, 9.968, 16.253], [0.413, 3.658, 16.283], [1.254, 9.543, 16.288], [-5.011, 7.435, 16.28], [0.891, 6.713, 16.268], [-2.123, 7.121, 16.299], [-2.42, 4.083, 16.354], [0.071, 0.792, 16.383], [-5.46, 4.545, 16.39], [-3.347, 8.813, 17.611], [2.488, 7.934, 17.677], [2.114, 4.894, 17.644], [-0.472, 8.278, 17.72], [-0.77, 5.363, 17.768], [-2.918, 11.633, 17.795], [-4.129, 2.845, 17.819], [-6.667, 6.206, 17.865], [-3.774, 5.812, 17.846], [-1.237, 2.468, 17.908], [1.235, 9.49, 19.14], [0.87, 6.63, 19.077], [0.44, 3.732, 19.164], [-0.01, 0.8, 19.189], [-1.676, 9.946, 19.116], [-2.099, 7.067, 19.101], [-2.489, 4.156, 19.149], [-4.602, 10.375, 19.069], [-4.967, 7.502, 19.13], [-5.395, 4.53, 19.176], [-0.441, 8.276, 20.508], [-0.82, 5.435, 20.497], [-1.278, 2.465, 20.585], [2.488, 7.838, 20.535], [-3.323, 8.739, 20.512], [-3.742, 5.834, 20.534], [-4.153, 2.854, 20.533], [2.101, 4.996, 20.534], [-6.614, 6.219, 20.575], [-2.917, 11.572, 20.546], [1.221, 9.5, 21.921], [0.815, 6.649, 21.911], [0.408, 3.748, 21.88], [0.015, 0.787, 21.905], [-1.661, 9.932, 21.941], [-2.086, 7.088, 21.918], [-2.508, 4.158, 21.893], [-4.552, 10.352, 21.936], [-4.952, 7.502, 21.928], [-5.39, 4.523, 21.93]]}, "structure_relaxed_in_r2scan": {"lattice_angstrom": [[4.154, 8.308, 0.0], [-8.308, 4.154, 0.0], [-1.656, 4.28, 38.867]], "species": ["Ni", "Ni", "Ni", "Ni", "Ni", "Ni", "Ni", "Ni", "Ni", "Ni", "Ga", "Ga", "Ga", "Ga", "Ga", "Ga", "Ga", "Ga", "Ga", "Ga", "Ni", "Ni", "Ni", "Ni", "Ni", "Ni", "Ni", "Ni", "Ni", "Ni", "As", "As", "As", "In", "In", "In", "In", "In", "In", "As", "As", "As", "As", "As", "In", "Ga", "Ga", "Ga", "Ga", "Ga", "As", "As", "As", "As", "As", "In", "In", "In", "In", "In", "As", "As", "As", "As", "As", "Ga", "Ga", "Ga", "Ga", "Ga", "As", "As", "As", "As", "As", "In", "In", "In", "In", "In", "As", "As", "As", "As", "As", "Ga", "Ga", "Ga", "Ga", "Ga", "As", "As", "As", "As", "As", "In", "In", "In", "In", "In", "As", "As", "As", "As", "As", "Ga", "Ga", "Ga", "Ga", "Ga", "As", "As", "As", "As", "As", "In", "In", "In", "In", "In", "As", "Ni", "Ni", "Ni", "Ni", "Ga", "Ga", "Ga", "Ga", "Ga", "Ga", "Ga", "Ga", "Ga", "Ga", "Ni", "Ni", "Ni", "Ni", "Ni", "Ni", "Ni", "Ni", "Ni", "Ni", "Ga", "Ga", "Ga", "Ga", "Ga", "Ga", "Ga", "Ga", "Ga", "Ga", "Ni", "Ni", "Ni", "Ni", "Ni", "Ni", "Ni", "Ni", "Ni", "Ni", "Ga", "Ga", "Ga", "Ga", "Ga", "Ga", "Ga", "Ga", "Ga", "Ga"], "cartesian_positions_angstrom": [[1.188, 4.041, -15.452], [-3.799, 10.645, -15.617], [0.812, 1.173, -15.586], [-2.073, 1.559, -15.559], [1.634, 6.848, -15.536], [-0.791, 10.255, -15.594], [-4.158, 7.712, -15.561], [-4.579, 4.852, -15.542], [-1.236, 7.235, -15.501], [-1.597, 4.458, -15.426], [3.326, 8.196, -14.234], [-6.256, 3.599, -14.298], [-2.522, 8.986, -14.26], [-0.392, 2.812, -14.038], [2.931, 5.234, -14.098], [0.391, 8.557, -14.136], [-3.316, 3.153, -14.11], [-5.85, 6.528, -14.131], [0.035, 5.669, -13.878], [-2.953, 6.022, -14.066], [-2.049, 1.473, -12.808], [1.838, 6.929, -12.827], [0.853, 1.065, -12.791], [1.386, 3.988, -12.591], [-4.694, 4.805, -12.837], [-3.653, 10.782, -12.834], [-1.015, 10.242, -12.843], [-1.703, 4.465, -12.651], [-1.409, 7.332, -12.777], [-4.174, 7.713, -12.867], [3.295, 8.179, -11.42], [-2.667, 8.867, -11.534], [-6.205, 3.714, -11.434], [-3.374, 3.173, -11.13], [0.36, 8.408, -11.157], [-0.431, 2.844, -11.028], [1.955, 5.57, -10.566], [-5.62, 6.615, -10.885], [-1.914, 5.98, -10.503], [-4.592, 10.32, -8.516], [-3.872, 2.069, -8.64], [0.415, 2.106, -8.673], [0.058, 6.142, -8.7], [-4.011, 6.249, -8.797], [-2.197, 10.343, -9.306], [-4.158, 4.22, -7.304], [-4.192, 8.235, -7.253], [-0.117, 0.075, -7.343], [0.015, 4.095, -7.29], [0.043, 8.189, -7.288], [-6.279, 4.151, -5.976], [2.064, 4.13, -5.875], [2.053, 8.319, -5.887], [-2.077, 4.161, -5.93], [-2.068, 8.305, -5.95], [-2.077, 10.385, -4.323], [-6.231, 6.231, -4.323], [2.077, 6.231, -4.323], [-2.077, 2.077, -4.323], [-2.077, 6.231, -4.323], [-4.154, 2.077, -2.726], [-4.154, 6.231, -2.726], [-4.154, 10.385, -2.726], [0.0, 2.077, -2.726], [0.0, 6.231, -2.726], [-4.154, 4.154, -1.363], [-4.154, 8.308, -1.363], [0.0, 0.0, -1.363], [0.0, 4.154, -1.363], [0.0, 8.308, -1.363], [-6.231, 4.154, 0.0], [2.077, 4.154, 0.0], [2.077, 8.308, 0.0], [-2.077, 4.154, 0.0], [-2.077, 8.308, 0.0], [-2.077, 10.385, 1.597], [-6.231, 6.231, 1.597], [2.077, 6.231, 1.597], [-2.077, 2.077, 1.597], [-2.077, 6.231, 1.597], [-4.154, 2.077, 3.195], [-4.154, 6.231, 3.195], [-4.154, 10.385, 3.195], [0.0, 2.077, 3.195], [0.0, 6.231, 3.195], [-4.154, 4.154, 4.557], [-4.154, 8.308, 4.557], [0.0, 0.0, 4.557], [0.0, 4.154, 4.557], [0.0, 8.308, 4.557], [-6.225, 4.149, 5.918], [2.07, 4.15, 5.924], [2.077, 8.307, 5.903], [-2.075, 4.166, 5.93], [-2.079, 8.298, 5.918], [-2.063, 2.069, 7.506], [2.057, 6.241, 7.514], [-2.078, 10.374, 7.516], [-6.232, 6.22, 7.527], [-2.073, 6.241, 7.554], [0.016, 10.322, 9.086], [-4.17, 10.456, 9.1], [-4.169, 6.3, 9.128], [-0.006, 2.006, 9.129], [0.018, 6.202, 9.155], [-4.174, 4.135, 10.355], [0.053, 4.069, 10.468], [-4.191, 8.435, 10.481], [0.026, 8.278, 10.542], [4.115, 8.288, 10.596], [-2.103, 4.122, 11.668], [-6.179, 4.158, 11.804], [-2.099, 8.4, 11.829], [-6.209, 8.289, 11.906], [2.047, 8.226, 12.086], [-2.224, 6.223, 13.243], [-1.625, 10.447, 13.434], [-5.573, 6.17, 13.447], [-2.425, 2.202, 13.457], [1.232, 6.044, 13.539], [0.158, 2.129, 14.322], [2.564, 7.945, 14.925], [-0.788, 5.506, 15.204], [-4.155, 2.893, 15.231], [-3.768, 5.745, 15.233], [-4.537, 10.375, 16.061], [-1.727, 9.982, 16.249], [0.403, 3.667, 16.287], [1.255, 9.526, 16.273], [-4.992, 7.457, 16.271], [0.891, 6.718, 16.27], [-2.137, 7.116, 16.294], [-2.432, 4.099, 16.349], [0.058, 0.791, 16.356], [-5.452, 4.534, 16.364], [-3.351, 8.841, 17.62], [2.496, 7.92, 17.658], [2.119, 4.898, 17.614], [-0.497, 8.284, 17.68], [-0.744, 5.365, 17.765], [-2.932, 11.656, 17.771], [-4.097, 2.816, 17.818], [-6.673, 6.192, 17.855], [-3.8, 5.807, 17.835], [-1.245, 2.46, 17.906], [1.243, 9.46, 19.139], [0.878, 6.634, 19.081], [0.444, 3.724, 19.153], [-0.013, 0.804, 19.187], [-1.676, 9.956, 19.103], [-2.111, 7.061, 19.082], [-2.491, 4.163, 19.143], [-4.615, 10.376, 19.057], [-4.975, 7.509, 19.123], [-5.394, 4.512, 19.174], [-0.463, 8.267, 20.463], [-0.817, 5.435, 20.49], [-1.292, 2.464, 20.602], [2.501, 7.832, 20.541], [-3.319, 8.745, 20.494], [-3.749, 5.841, 20.52], [-4.144, 2.835, 20.521], [2.1, 4.977, 20.546], [-6.602, 6.218, 20.582], [-2.924, 11.56, 20.544], [1.203, 9.468, 21.932], [0.813, 6.663, 21.921], [0.405, 3.741, 21.888], [0.022, 0.782, 21.922], [-1.656, 9.922, 21.949], [-2.092, 7.095, 21.926], [-2.523, 4.165, 21.906], [-4.557, 10.335, 21.949], [-4.941, 7.511, 21.948], [-5.384, 4.51, 21.943]]}}], "notes_on_the_results": {"notes": ["at electron barriers under 0.17 eV the Fermi level is inside r²SCAN's own conduction band, whose electrons may hold the barrier up", "the search could add or remove atoms at the chemical potentials given, as if from a reservoir, and the interface energy includes what that gained; had the two crystals been their only source, with pure elements left over or the alloy's proportions shifted, the same cells would give 1.07 J/m², or less if those elements reacted in turn", "along (001) this ordered alloy is a stack of pure planes, and the search tried only three of each face's four endings, so which parent compound's layer meets the contact, and a surplus of up to a plane, may come from that limit or from only a slight preference", "the calculated gap is 0.2 to 0.4 eV narrower than the measured one"]}, "run_times": ["structure search with the learned potential PET-MAD, 6 runs (136 to 175 atoms): 564 to 1,977 s each on 16 vCPUs (AMD EPYC).", "r²SCAN relaxation in our DFT code, 4 runs (136 to 175 atoms): 203 to 450 s each on 16 vCPUs (AMD EPYC, Intel Xeon).", "r²SCAN single point in our DFT code (152 atoms): 722 s on 60 vCPUs (AMD EPYC).", "r²SCAN single point in our DFT code (136 atoms): 336 s on 16 vCPUs (AMD EPYC).", "r²SCAN single point in our DFT code, 2 runs (153 to 175 atoms): 294 to 333 s each on 60 vCPUs (AMD EPYC)."]}